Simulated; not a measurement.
{"material": "amorphous Sb₁₅Te₇₅Se₁₀", "family": "selector and phase-change alloys", "design": {"base": "Te", "second": "Sb", "second_percent": 15, "third": "Se", "third_percent": 10, "fourth": null, "fourth_percent": 0}, "nominal_atomic_percent": {"Sb": 15.0, "Se": 10.0, "Te": 75.0}, "method": "A learned potential (a NEP) made 4 melts of about 100 atoms at 1400 K. The DFT code then cooled them on r²SCAN+rVV10's own forces, from 1200 to 300 K at 14 K/ps under 0.3 GPa, at Γ, with large-core PAW datasets, a cutoff of 300 eV, a smearing of 0.15 eV, steps of 10 fs and a loose convergence of the electrons. It then relaxed the atoms and the volume at 0 K, with its usual datasets. The load was chosen to bring six trial glasses near their measured densities when a learned potential cooled them. So fast a quench leaves more disorder than a real glass has, and the composition may really crystallise or unmix. The DFT code calculated the cells in r²SCAN+rVV10 at Γ, without spin. A cell counts as relaxed if no force is over 0.15 eV/Å. A learned potential proposes how the ions follow a strain or a field, and directions in which it slides are pinned. That can leave one cell's modulus a fifth too high. The moduli are Voigt's averages, an upper bound. Neighbours are counted within 0.4 Å of the sum of their covalent radii but not across four-membered rings, and their means are over the atoms. The mean bond length averages each kind of bond's median. The formation energy is from the elements' crystals, in the same build and at the same cutoff but on their own k-meshes, with no correction. The electrons' responses are plain r²SCAN's. ε∞ and the Born charges are by perturbation theory, on a shifted 2×2×2 mesh. The spectrum is the DFT code's, of independent electrons on a 2×2×2 mesh, with the empty bands raised by HSE06's shift. Tauc's line is fitted where α is 100,000 to 400,000 per cm. The index is at 1550 nm, from that spectrum alone. The index leaves out the defects' absorption, below the Tauc gap or under 0.25 eV in r²SCAN. From that cut up to the foot of the range of Tauc's fit, or to 0.2 eV above the cut if that is higher, ε₂ is capped by a curve of Tauc's form, (1 − cut/E)², which is scaled to meet the spectrum there, so that ε₂ falls to zero with no step. That shape is a choice. The index's standard error holds the cut and the cap still. A nearly gapless cell's index can be a fifth from the others'. In plain r²SCAN the mean gap of the cells is 0.61 eV at Γ, but 0.41 eV on the spectrum's mesh, so a gap at Γ can overstate a cell's band gap.", "check_against_measurements": "None of these values has been checked against measurements.", "density_g_per_cm3": {"mean": 5.597, "standard_error": 0.025, "cells": 4}, "youngs_modulus_gpa": null, "refractive_index": {"mean": 4.5, "standard_error": 0.13, "cells": 4}, "static_dielectric_constant": {"mean": 36.205, "standard_error": 2.934, "cells": 3}, "tauc_gap_ev": {"mean": 0.725, "standard_error": 0.046, "cells": 4}, "mean_coordination": {"mean": 2.34, "standard_error": 0.024, "cells": 4}, "mean_bond_length_angstrom": {"mean": 2.8, "standard_error": 0.01, "cells": 4}, "formation_energy_ev_per_atom": {"mean": 0.057, "standard_error": 0.004, "cells": 4}, "reuss_lower_bound_on_youngs_modulus_gpa": null, "neighbours": {"Sb": {"Sb": {"number": 0.033, "median_distance_angstrom": 3.13}, "Se": {"number": 0.85, "median_distance_angstrom": 2.618}, "Te": {"number": 2.317, "median_distance_angstrom": 2.873}}, "Se": {"Sb": {"number": 1.275, "median_distance_angstrom": 2.618}, "Te": {"number": 0.725, "median_distance_angstrom": 2.593}}, "Te": {"Sb": {"number": 0.463, "median_distance_angstrom": 2.873}, "Se": {"number": 0.097, "median_distance_angstrom": 2.593}, "Te": {"number": 1.653, "median_distance_angstrom": 2.819}}}, "spectrum": {"note": "Near and below the gap it includes the defect states that so fast a quench leaves. There one cell's transition can dominate, and so coarse a mesh can exaggerate it.", "photon_energy_ev": [0.2, 0.7, 1.2, 1.7, 2.2, 2.7, 3.2, 3.7], "epsilon_2": [0.0, 0.988, 7.928, 15.534, 19.649, 19.627, 16.623, 12.722]}, "each_cells_hse06_gap_between_levels_at_gamma_ev": [0.999, 1.021, 0.975, 0.533], "hse06_shift_of_the_spectrum_ev": 0.313, "each_cells_refractive_index": [4.324, 4.406, 4.38, 4.869], "notes_on_the_results": {"why_null": "Values of youngs_modulus_gpa and reuss_lower_bound_on_youngs_modulus_gpa that aren't known to be sound are left out.", "remarks": ["Cell 4 gave no response to a field. Its gap in r²SCAN is under 0.25 eV, at Γ or on a 2×2×2 mesh, which is too narrow for a response to a field.", "HSE06's highest filled and lowest empty levels at Γ may be a defect's.", "HSE06's shift is how much further apart it puts the six levels on each side of the gap, on average, than r²SCAN does.", "Tauc's line is fitted to the cells' mean r²SCAN spectrum of independent electrons, raised by HSE06's shift, where α is 100,000 to 400,000 cm⁻¹.", "The cells that have a spectrum have a mean density of 5.597 g/cm³.", "These cells' mean spectrum absorbs at the index's wavelength (α is about 10,000 cm⁻¹, before any cap), so that figure is the real part.", "The index depends on the place and the shape of its cut. With a linear ramp from 0.2 eV below the cut to 0.2 eV above it, in place of the cap, it would be 4.536."]}, "run_times": ["melt and quench on a learned NEP in LAMMPS, and an anneal on PET-MAD-S 1.6, of which only 4 hot melts are used here, 6 runs (97 to 103 atoms): 708 to 1,004 s each on 4 vCPUs (AMD EPYC, Intel Xeon).", "r²SCAN+rVV10 dynamics in the DFT code, for one of a quench's four stages, 16 runs (97 to 103 atoms): 184 to 256 s each on one H100.", "r²SCAN+rVV10 relaxation, 4 runs (97 to 103 atoms): 404 to 695 s each on 8 vCPUs (Intel Xeon).", "r²SCAN optical spectrum and HSE06 levels in the DFT code, 4 runs (97 to 103 atoms): 188 to 325 s each on 16 vCPUs (AMD EPYC, Intel Xeon).", "r²SCAN+rVV10 elastic constants in the DFT code, with the ions' moves proposed by the learned potential PET-MAD-S 1.6, 4 runs (97 to 103 atoms): 213 to 489 s each on 16 vCPUs (AMD EPYC, Intel Xeon).", "r²SCAN response to a field in the DFT code, 3 runs (97 to 103 atoms): 27 to 41 s each on one H100.", "r²SCAN+rVV10 force constants in the DFT code, along moves proposed by the learned potential PET-MAD-S 1.6, 3 runs (97 to 103 atoms): 132 to 153 s each on 16 vCPUs (AMD EPYC)."]}